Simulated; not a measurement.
{"formula": "Sc2S2BrCl", "space_group": "Pmm2", "property": "one free layer's structure and bands, and the energy to peel it off the crystal", "method": {"name": "r²SCAN+rVV10, with HSE06 for the gap that is marked so", "program": "dft", "known_error": "In our tests its exfoliation energies lay within the wide scatter of measurements for three crystals and 35% under the one measurement for a fourth, the gaps of 11 monolayers were on average a fifth narrower than tunnelling spectra give on a substrate (which itself narrows them), and the ionisation energies of three dichalcogenides were within 0.15 eV of the usual values on a substrate, so that with the narrow gaps their affinities came out 0.4 to 0.6 eV too large, while wide-gap BN's ionisation energy was 1.5 eV too small. Those tests were all without HSE06."}, "notes": ["Here k is in the reciprocal vectors of the layer's cell.", "The layer is polar, so its ionisation energies and affinities are for its lower face and then its upper one, by the heights in its structure.", "The layer's values leave out spin–orbit coupling.", "The shortest contact between the crystal's layers is Br–Cl.", "The layer was relaxed with about 14 Å of vacuum between its images, keeping its symmetry, and wasn't tested for distortions or unstable vibrations. Its cell is converged to about 0.3% by its stress, with any steps made between relaxations in fixed cells.", "The space group and the ground state are the bulk crystal's, as are the sizes of the errors in the later notes, though their warnings about the method hold for the layer too.", "The remaining notes are on the crystal's structure and ground state.", "The gap in r²SCAN+rVV10 is typically 20 to 30% too narrow, by our tests."], "caution": "Some of these results are doubtful; see the notes after them.", "structure": {"free_layer": {"layer_group_in_its_standard_setting": "pmm2", "cell": {"a": 3.708, "b": 5.082, "gamma": 90.0}, "columns": ["element", "x", "y", "height_Å"], "atoms": [["Sc", 0.0, 0.0, -1.141], ["Sc", 0.5, 0.5, 0.944], ["S", 0.0, 0.5, -0.836], ["S", 0.5, 0.0, 0.649], ["Br", 0.0, 0.5, 2.831], ["Cl", 0.5, 0.0, -2.831]], "relaxed_in": "r²SCAN+rVV10"}, "bulk_crystal": {"cell": {"a": 3.715, "b": 5.094, "c": 7.649}, "sites": [["Sc", "1a", 0, 0, 0], ["Sc", "1d", 0.5, 0.5, 0.2693], ["S", "1b", 0, 0.5, 0.0371], ["S", "1c", 0.5, 0, 0.2338], ["Br", "1b", 0, 0.5, 0.5151], ["Cl", "1c", 0.5, 0, 0.78]], "relaxed_in": "r²SCAN+rVV10", "starting_structure": "a calculated one, made by putting other elements into a structure from the Materials Project or the Crystallography Open Database and relaxing it with the learned potential PET-OMat"}}, "values": {"exfoliation_energy_meV_per_Å2": 14.0, "exfoliation_energy_meV_per_atom": 44, "layer_band_gap_eV": 2.46, "layer_gap_is_direct": null, "layer_least_direct_gap_eV": 2.5, "layer_least_direct_gap_at": "Γ", "layer_band_gap_hse06_eV": 3.18, "layer_ionisation_energy_eV": [7.04, 6.99], "layer_electron_affinity_eV": [4.58, 4.53], "layer_step_in_vacuum_level_eV": 0.05, "layer_magnetic_order": "none", "layer_thickness_between_outermost_nuclei_Å": 5.66, "layer_strain_when_freed_percent": -0.2, "layer_spacing_in_the_crystal_Å": 7.65, "shortest_contact_between_layers_Å": 3.75}, "ground_state": {"method": "r²SCAN+rVV10", "program": "dft", "energy_above_hull_meV_per_atom": 1, "magnetic_order": "none"}, "notes_on_the_results": {"notes": ["The layer's gap comes out indirect, with its valence top at Γ and its conduction bottom at a point near k = (0.48, 0.11), but by under 0.1 eV, too little for the method to settle.", "In HSE06, by the DFT code, at the same positions and without spin–orbit coupling or a dipole correction, the layer's gap is 3.18 eV, direct or nearly so. The crystal's gap in HSE06 is 3.06 eV."]}, "run_times": {"this_property": ["r²SCAN+rVV10 single point, 5 runs (6 atoms): from 7 s to 10 s (both of those: 120 k-points) on 4 vCPUs (AMD EPYC), summing to 41 s.", "r²SCAN+rVV10 relaxation in a fixed cell, 4 runs (6 atoms, 30 k-points, cell with vacuum): from 9 s (5 steps) to 16 s (4 steps) on 4 vCPUs (AMD EPYC), summing to 54 s.", "r²SCAN+rVV10 single point with band energies, 2 runs (6 atoms, 30 k-points, cell with vacuum): 11 s (bands at 18 k-points) and 12 s (bands at 58 k-points) on 4 vCPUs (AMD EPYC).", "HSE06 single point with band energies, 2 runs (6 atoms): 14 s (90 k-points, bands at 1 k-point) and 15 s (30 k-points, bands at 2 k-points) on 16 vCPUs (AMD EPYC).", "Together these used 16 vCPU-minutes."]}}